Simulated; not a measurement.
{"formula": "Ag15AuIn4", "space_group": "P4/mmm", "property": "orbital make-up of the electronic states", "method": {"name": "r²SCAN, with Löwdin's projections of the states", "program": "our DFT code", "known_error": "In our tests on 61 crystals, our DFT code and VASP agreed within 0.05 eV on a centre and 1 point on a share nine times in ten, but another choice of orbitals often changes a share by 10 to 60% of itself, and typically moves a centre by 0.1 eV, or by 0.3 for an early metal's d and 0.7 for a metal's p."}, "notes": ["Our DFT code projects the states on free atoms' orbitals, made orthogonal by Löwdin's method, and our own script averages over energy, so counts and shares are approximate.", "A shell's centre is the mean energy of the middle 80% of its filled states, over all its element's atoms, and its marks are the means around their 10% and 90% points. Its count includes its share of the bonds, so a formally empty shell has one too.", "Energies are from the Fermi level, and states are counted down to −12 eV, or −17 for In 5s and In 5p. A shell may have gaps between its marks, so its centre is a mean and needn't be a level. Weight in a distant band can pull a mark far out, and the centre too.", "Densities of states are of both spins, and are converged to about 5%, except beside narrow peaks and in dips. Those at the Fermi level are averaged over about 0.1 eV, so beside a steep edge they take in its tail.", "These states are calculated without spin–orbit coupling, which would split Au 5d and In 5p."], "caution": "Some of these results are doubtful; see the notes after them.", "values": {"filled_shells": {"Ag 4d": {"electrons_per_atom": 9.8, "centre_eV": -5.03, "lower_mark_eV": -6.2, "upper_mark_eV": -3.7}, "Au 5d": {"electrons_per_atom": 9.8, "centre_eV": -4.27, "lower_mark_eV": -6.1, "upper_mark_eV": -2.9}, "In 5s": {"electrons_per_atom": 1.4, "centre_eV": -5.96, "lower_mark_eV": -8.4, "upper_mark_eV": -1.3}, "In 5p": {"electrons_per_atom": 2.6, "centre_eV": -3.36, "lower_mark_eV": -6.5, "upper_mark_eV": -0.5}}, "states_at_the_fermi_level_per_eV_per_atom": 0.29, "mean_states_per_eV_per_atom_in_ranges_from_the_fermi_level": {"−1.5 to 0 eV": 0.28, "−0.3 to 0 eV": 0.3, "0 to 0.3 eV": 0.27, "0 to 1.5 eV": 0.27}, "shares_at_the_fermi_level_percent": {"In 5p": 39, "Ag 4d": 12, "In 5s": 7, "Au 5d": 1, "the rest": 41}, "states_at_the_fermi_level_per_eV_per_atom_of_its_element": {"Ag 4d": 0.048, "Au 5d": 0.07, "In 5s": 0.11, "In 5p": 0.56}}, "structure": {"cell": {"a": 4.174, "c": 20.84}, "sites": [["Ag", "1a", 0, 0, 0], ["Ag", "2e", 0, 0.5, 0.5], ["Ag", "2g", 0, 0, 0.1972], ["Ag", "2g", 0, 0, 0.3988], ["Ag", "4i", 0, 0.5, 0.0965], ["Ag", "4i", 0, 0.5, 0.2976], ["Au", "1c", 0.5, 0.5, 0], ["In", "2h", 0.5, 0.5, 0.1959], ["In", "2h", 0.5, 0.5, 0.3987]], "relaxed_in": "r²SCAN", "starting_structure": "a calculated one from the Alexandria database"}, "ground_state": {"method": "r²SCAN", "program": "our DFT code", "energy_above_hull_meV_per_atom": 27, "magnetic_order": "none"}, "notes_on_the_results": {"notes": ["Within 1.5 eV of the Fermi level the density of states, per eV and atom and averaged over about 0.1 eV, is highest (0.31) at −0.25 eV. Within 1.5 eV of the Fermi level it is lowest (0.25) at the upper end of that range.", "The rest of the states lies in shells that aren't named, such as most elements' outer s, or in no orbital, as between the atoms. At the Fermi level it is so large that the named shells are a poor description. Most metals' empty p shells aren't projected on, so their neighbours' counts and shares take in part of that weight."]}, "run_times": {"this_property": ["Our DFT code, r²SCAN single point with density of states (20 atoms, 243 k-points, 1,024-point k-mesh for the density of states): 69 s on 16 vCPUs (Intel Xeon)."]}}